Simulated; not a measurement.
{"material": "VNi₂Ga on AlGaN₂(000-1)", "family": "contacts to nitride semiconductors", "design": {"semiconductor": "AlGaN2", "face": "(000-1)", "contact": "VNi2Ga"}, "name": "VNi₂Ga on AlGaN₂(000-1)", "semiconductor": "AlGaN2", "semiconductor_face": "(000-1)", "contact": "VNi2Ga", "contact_structure": "relaxed from COD 1522462", "contact_space_group": "Fm-3m", "spin": "none, so any magnetic order is left out", "terminating_element": null, "segregated_element": null, "method": "Periodic cells of alternating semiconductor and contact, each with two interfaces and its own orientation of the contact, which takes the strain. The learned potential PET-MAD chose each cell's endings and arrangement. Our DFT code then relaxed all but the semiconductor's middle in r²SCAN (PAW, 480 eV). A barrier joins r²SCAN's Fermi level to the bulk's HSE06 band edges through the electrostatic potential in that middle, with spin–orbit coupling in the valence edge. It is the named face's, and the interface energy is the mean of that face's and the opposite one's. The interface energy is against the bulk semiconductor and the strained contact, whose strain energy is the learned potential's, at the chemical potentials given, which are in the middle of any range that is left free, and against the pure element for any added atoms. That with no reservoir has each cell at the potentials that favour it least, of those that the two crystals allow with the difference between the two mixed elements held as given. A relaxation has settled once its forces are under 0.12 eV/Å and the next step promises under 0.03 eV, or once they are under 0.35 eV/Å and two steps have gained under 0.03 eV.", "check_against_measurements": {"summary": "This method failed its comparison with measurements on such contacts. Against published electron barriers of 13 contacts on GaN and AlN, it was 1.16 eV off (root mean square), though studies of n-type and p-type layers differ by more than that among themselves. Within one study, the difference between two contacts was 1.00 eV off, which is worse than the 0.42 eV of predicting none. AlGaN₂, BN, most compounds and interface energies are unchecked. That comparison came before the search was made to favour stoichiometric faces, and a rerun of most of its cases was still worse than predicting none. The calculated gaps of GaN and AlN are 3.15 and 5.61 eV, against a measured 3.43 (Liu et al., MRS Proceedings) and 6.02 (Physical Review B 82, 075208, 2010). So these values are this method's, and aren't known to be a real contact's.", "properties": {}}, "notes": ["across this face the ordered alloy is a stack of pure planes, and each face is tried with only three of its four endings, so which parent compound's layer the contact meets, and a surplus of up to a plane, needn't be a preference", "on this polar face the barrier is rough, as the potential's slope in the semiconductor's middle is followed in a straight line to the face", "every interface is clean and at 0 K; the search lets the outer 3 to 4 Å of each crystal mix, which for a reactive metal can take up most or all of the contact, as that may be only 11 Å thick", "the search is short and can miss the lowest arrangement, and the barriers have no image lowering or band bending", "the k-mesh is shifted to leave out the zone's centre, so states at a band's very edge aren't sampled; a negative barrier means that the Fermi level lies in the band, and its size is rough", "VASP supplied the band edges' small steps from the k-mesh to the true extrema, and the spin–orbit shift", "the two mixed elements' chemical potentials differ as the energies of formation of AlN and GaN do, or as nearly as the contact allows", "in choosing the cells, any more or less N than a stoichiometric face has was priced at whichever end of the semiconductor's range of chemical potentials favours it least", "AlGaN₂ is an ordered crystal, which stands for the alloy with equal parts", "the search could add or remove outer atoms, so the element that meets the contact needn't be the one that usually ends this face"], "electron_barrier_eV": 2.61, "hole_barrier_eV": 1.57, "hse06_band_gap_eV": 4.18, "interface_energy_J_per_m2": 1.85, "interface_energy_with_no_reservoir_J_per_m2": 2.31, "values_are": "means over the cells", "cells_without_a_result": 0, "barrier_standard_error_eV": 0.25, "barrier_standard_error_is": "from these cells' scatter", "chemical_potentials_against_the_elements_eV": {"Al": -2.36, "Ga": -0.41, "N": -0.89, "V": -0.41, "Ni": -0.2}, "cells": [{"contact_face": "(111)", "contact_strains_percent": [2.5, 2.5], "area_angstrom2": 60.0, "formula": "Al28Ga44N63Ni31V18", "electron_barrier_eV": 2.86, "hole_barrier_eV": 1.32, "interface_energy_J_per_m2": 1.5, "rough_electron_barrier_at_the_opposite_face_eV": 1.21, "k_mesh": [4, 4, 1], "largest_force_eV_per_angstrom": 0.098, "relaxation_settled": true, "thickest_mixed_layer_angstrom": 0.6, "contact_atoms": 65, "contact_atoms_over_3.6_angstrom_from_the_semiconductors": 37, "structure_from_the_learned_potential": {"lattice_angstrom": [[6.291, 5.448, 0.0], [-7.864, 2.724, 0.0], [-2.536, -2.148, 35.29]], "species": ["V", "V", "V", "V", "Ni", "Ni", "Ni", "Ni", "Ga", "Ga", "Ga", "Ga", "Ni", "Ni", "Ni", "Ni", "V", "V", "V", "N", "V", "V", "N", "N", "N", "N", "N", "N", "V", "Ga", "N", "Ga", "Ga", "Ga", "N", "N", "N", "N", "Ga", "Ga", "N", "N", "Ga", "Al", "Al", "Al", "Al", "Al", "Al", "Al", "N", "N", "N", "N", "N", "N", "N", "Ga", "Ga", "Ga", "Ga", "Ga", "Ga", "Ga", "N", "N", "N", "N", "N", "N", "N", "Al", "Al", "Al", "Al", "Al", "Al", "Al", "N", "N", "N", "N", "N", "N", "N", "Ga", "Ga", "Ga", "Ga", "Ga", "Ga", "Ga", "N", "N", "N", "N", "N", "N", "N", "Al", "Al", "Al", "Al", "Al", "Al", "Al", "N", "N", "N", "N", "N", "N", "N", "Ga", "Ga", "Ga", "Ga", "Ga", "Ga", "Ga", "N", "N", "N", "N", "N", "N", "N", "Al", "Al", "Al", "Al", "Al", "Al", "Al", "N", "N", "N", "N", "N", "N", "N", "Ni", "Ni", "Ni", "Ni", "Ga", "Ga", "Ga", "Ga", "Ni", "Ni", "Ni", "V", "V", "V", "V", "Ni", "Ni", "Ni", "Ni", "Ga", "Ga", "Ga", "Ga", "Ni", "Ni", "Ni", "Ni", "V", "V", "V", "V", "Ni", "Ni", "Ni", "Ni", "Ga", "Ga", "Ga", "Ga", "Ni", "Ni", "Ni", "Ni"], "cartesian_positions_angstrom": [[0.108, 4.346, -14.359], [3.329, 7.086, -14.249], [-3.745, 5.738, -14.322], [-0.637, 8.393, -14.454], [-1.478, 6.135, -12.472], [-4.626, 3.516, -13.546], [2.454, 4.876, -13.448], [-0.6, 2.098, -13.274], [4.915, 5.24, -12.967], [1.732, 2.589, -12.851], [0.865, 6.628, -12.91], [-2.294, 3.869, -12.818], [0.164, 4.28, -11.99], [3.857, 6.948, -11.609], [-3.968, 5.812, -11.964], [-0.549, 8.502, -12.147], [-4.451, 3.332, -10.953], [2.001, 5.091, -10.754], [-1.736, 4.576, -10.418], [2.089, 6.93, -10.882], [0.062, 1.941, -10.637], [4.98, 4.672, -10.463], [-6.272, 3.433, -10.122], [-0.029, 3.714, -10.003], [-1.555, 6.32, -9.674], [3.358, 3.983, -9.991], [-3.2, 3.828, -9.731], [-1.33, 1.017, -9.906], [0.136, 6.893, -10.41], [0.016, 3.645, -7.958], [0.009, 5.41, -7.219], [3.18, 3.652, -8.012], [-1.573, 0.944, -7.923], [-3.164, 3.634, -7.82], [1.604, 2.71, -7.39], [-1.553, 2.742, -7.278], [3.144, 5.467, -7.316], [-3.185, 5.462, -7.225], [-1.576, 6.35, -7.736], [-6.278, 3.598, -8.018], [-4.739, 2.676, -7.311], [6.303, 5.485, -7.272], [1.536, 6.296, -8.027], [-4.729, 2.706, -5.386], [-3.166, 5.457, -5.34], [-1.563, 2.726, -5.367], [0.014, 5.434, -5.338], [0.008, 0.022, -5.364], [1.584, 2.719, -5.42], [3.141, 5.454, -5.391], [-6.281, 3.64, -4.828], [3.128, 3.641, -4.822], [-3.151, 3.626, -4.828], [-1.572, 6.361, -4.822], [-1.577, 0.909, -4.823], [0.014, 3.614, -4.82], [1.576, 6.354, -4.81], [-6.291, 3.632, -2.846], [3.145, 3.632, -2.846], [-3.145, 3.632, -2.846], [-1.573, 6.356, -2.846], [-1.573, 0.908, -2.846], [0.0, 3.632, -2.846], [1.573, 6.356, -2.846], [-4.718, 2.724, -2.178], [-3.145, 5.448, -2.178], [-1.573, 2.724, -2.178], [0.0, 5.448, -2.178], [0.0, 0.0, -2.178], [1.573, 2.724, -2.178], [3.145, 5.448, -2.178], [-4.718, 2.724, -0.286], [-3.145, 5.448, -0.286], [-1.573, 2.724, -0.286], [0.0, 5.448, -0.286], [0.0, 0.0, -0.286], [1.573, 2.724, -0.286], [3.145, 5.448, -0.286], [-6.291, 3.632, 0.286], [3.145, 3.632, 0.286], [-3.145, 3.632, 0.286], [-1.573, 6.356, 0.286], [-1.573, 0.908, 0.286], [0.0, 3.632, 0.286], [1.573, 6.356, 0.286], [-6.291, 3.632, 2.252], [3.145, 3.632, 2.252], [-3.145, 3.632, 2.252], [-1.573, 6.356, 2.252], [-1.573, 0.908, 2.252], [0.0, 3.632, 2.252], [1.573, 6.356, 2.252], [-4.718, 2.724, 2.919], [-3.145, 5.448, 2.919], [-1.573, 2.724, 2.919], [0.0, 5.448, 2.919], [0.0, 0.0, 2.919], [1.573, 2.724, 2.919], [3.145, 5.448, 2.919], [-4.713, 2.724, 4.816], [-3.142, 5.45, 4.818], [-1.574, 2.726, 4.817], [0.001, 5.446, 4.818], [-0.001, -0.002, 4.816], [1.573, 2.728, 4.815], [3.147, 5.448, 4.809], [-6.29, 3.632, 5.368], [3.147, 3.638, 5.388], [-3.145, 3.635, 5.39], [-1.569, 6.354, 5.39], [-1.578, 0.907, 5.388], [-0.003, 3.63, 5.39], [1.578, 6.352, 5.388], [-6.289, 3.634, 7.322], [1.583, 6.346, 7.351], [-1.587, 0.908, 7.351], [3.15, 3.646, 7.352], [-0.007, 3.628, 7.361], [-3.145, 3.642, 7.362], [-1.565, 6.352, 7.362], [1.582, 2.721, 7.983], [-0.001, 0.012, 7.976], [-4.726, 2.718, 7.981], [-3.154, 5.463, 8.017], [0.017, 5.447, 8.017], [-1.582, 2.712, 8.019], [3.146, 5.449, 8.076], [1.556, 2.717, 9.868], [-4.715, 2.743, 9.864], [-7.846, 2.718, 9.856], [0.019, 5.436, 9.928], [-3.144, 5.467, 9.93], [-1.587, 2.719, 9.932], [3.149, 5.448, 9.998], [-1.555, 6.36, 10.382], [-0.005, 3.617, 10.405], [-3.156, 3.647, 10.397], [-6.289, 3.632, 10.429], [3.102, 3.62, 10.537], [-1.537, 0.878, 10.528], [1.587, 6.401, 10.534], [-1.141, 6.754, 12.195], [0.119, 3.09, 12.241], [-3.657, 3.776, 12.234], [-6.28, 3.634, 12.382], [-1.035, 0.659, 12.466], [1.551, 6.928, 12.478], [2.653, 3.308, 12.477], [-1.57, 4.586, 13.007], [0.842, 4.934, 13.727], [-3.112, 6.498, 13.652], [-2.37, 2.28, 13.707], [-0.662, 7.44, 14.261], [-4.552, 3.832, 14.269], [0.514, 2.308, 14.295], [3.15, 5.468, 14.299], [-4.774, 1.532, 15.221], [-0.966, 0.584, 15.186], [2.632, 3.267, 15.167], [-1.51, 4.433, 15.348], [-2.542, 2.305, 16.077], [-6.278, 3.579, 16.192], [0.82, 4.759, 16.112], [-2.929, 6.384, 16.003], [3.199, 5.373, 16.793], [-0.594, 6.629, 16.81], [-0.2, 2.581, 16.822], [-3.906, 4.272, 16.81], [2.311, 3.105, 17.586], [-1.593, 4.473, 17.672], [-0.754, 0.364, 17.603], [-4.692, 1.759, 17.647], [-2.296, 2.118, 18.517], [-6.259, 3.522, 18.593], [0.765, 4.934, 18.611], [-3.271, 6.346, 18.428], [3.098, 5.394, 19.371], [-0.834, 6.71, 19.266], [0.018, 2.605, 19.317], [-3.893, 4.003, 19.323], [2.361, 3.089, 19.928], [-1.498, 4.402, 20.032], [-0.804, 0.328, 20.012], [-4.788, 1.773, 20.039]]}, "structure_relaxed_in_r2scan": {"lattice_angstrom": [[6.291, 5.448, 0.0], [-7.864, 2.724, 0.0], [-2.506, -2.114, 35.264]], "species": ["V", "V", "V", "V", "Ni", "Ni", "Ni", "Ni", "Ga", "Ga", "Ga", "Ga", "Ni", "Ni", "Ni", "Ni", "V", "V", "V", "N", "V", "V", "N", "N", "N", "N", "N", "N", "V", "Ga", "N", "Ga", "Ga", "Ga", "N", "N", "N", "N", "Ga", "Ga", "N", "N", "Ga", "Al", "Al", "Al", "Al", "Al", "Al", "Al", "N", "N", "N", "N", "N", "N", "N", "Ga", "Ga", "Ga", "Ga", "Ga", "Ga", "Ga", "N", "N", "N", "N", "N", "N", "N", "Al", "Al", "Al", "Al", "Al", "Al", "Al", "N", "N", "N", "N", "N", "N", "N", "Ga", "Ga", "Ga", "Ga", "Ga", "Ga", "Ga", "N", "N", "N", "N", "N", "N", "N", "Al", "Al", "Al", "Al", "Al", "Al", "Al", "N", "N", "N", "N", "N", "N", "N", "Ga", "Ga", "Ga", "Ga", "Ga", "Ga", "Ga", "N", "N", "N", "N", "N", "N", "N", "Al", "Al", "Al", "Al", "Al", "Al", "Al", "N", "N", "N", "N", "N", "N", "N", "Ni", "Ni", "Ni", "Ni", "Ga", "Ga", "Ga", "Ga", "Ni", "Ni", "Ni", "V", "V", "V", "V", "Ni", "Ni", "Ni", "Ni", "Ga", "Ga", "Ga", "Ga", "Ni", "Ni", "Ni", "Ni", "V", "V", "V", "V", "Ni", "Ni", "Ni", "Ni", "Ga", "Ga", "Ga", "Ga", "Ni", "Ni", "Ni", "Ni"], "cartesian_positions_angstrom": [[0.041, 4.392, -14.29], [3.271, 7.064, -14.23], [-3.729, 5.724, -14.292], [-0.683, 8.346, -14.415], [-1.486, 6.122, -12.581], [-4.65, 3.516, -13.572], [2.426, 4.818, -13.528], [-0.562, 2.119, -13.272], [4.867, 5.261, -12.939], [1.742, 2.588, -12.8], [0.863, 6.636, -12.923], [-2.318, 3.842, -12.798], [0.206, 4.306, -11.902], [4.037, 7.033, -11.511], [-3.962, 5.827, -11.916], [-0.552, 8.493, -12.111], [-4.438, 3.34, -10.978], [2.305, 5.099, -11.047], [-1.77, 4.542, -10.45], [2.146, 6.943, -11.009], [0.07, 1.948, -10.65], [5.086, 4.677, -10.468], [-6.227, 3.346, -10.134], [-0.134, 3.665, -9.97], [-1.493, 6.282, -9.709], [3.434, 3.993, -10.013], [-3.247, 3.838, -9.71], [-1.292, 1.013, -9.862], [0.265, 6.804, -10.393], [-0.001, 3.644, -7.959], [-0.006, 5.403, -7.208], [3.175, 3.659, -8.045], [-1.586, 0.944, -7.913], [-3.174, 3.643, -7.808], [1.597, 2.705, -7.411], [-1.566, 2.743, -7.263], [3.119, 5.468, -7.333], [-3.187, 5.478, -7.228], [-1.572, 6.346, -7.758], [-6.284, 3.577, -8.029], [-4.744, 2.703, -7.273], [6.292, 5.476, -7.27], [1.503, 6.332, -8.045], [-4.734, 2.713, -5.376], [-3.169, 5.463, -5.347], [-1.569, 2.727, -5.365], [0.008, 5.431, -5.339], [0.002, 0.018, -5.368], [1.581, 2.718, -5.435], [3.129, 5.454, -5.41], [-6.29, 3.643, -4.821], [3.123, 3.644, -4.823], [-3.153, 3.633, -4.817], [-1.574, 6.362, -4.812], [-1.585, 0.906, -4.822], [0.013, 3.612, -4.814], [1.572, 6.356, -4.805], [-6.291, 3.632, -2.846], [3.145, 3.632, -2.846], [-3.145, 3.632, -2.846], [-1.573, 6.356, -2.846], [-1.573, 0.908, -2.846], [0.0, 3.632, -2.846], [1.573, 6.356, -2.846], [-4.718, 2.724, -2.178], [-3.145, 5.448, -2.178], [-1.573, 2.724, -2.178], [0.0, 5.448, -2.178], [0.0, 0.0, -2.178], [1.573, 2.724, -2.178], [3.145, 5.448, -2.178], [-4.718, 2.724, -0.286], [-3.145, 5.448, -0.286], [-1.573, 2.724, -0.286], [0.0, 5.448, -0.286], [0.0, 0.0, -0.286], [1.573, 2.724, -0.286], [3.145, 5.448, -0.286], [-6.291, 3.632, 0.286], [3.145, 3.632, 0.286], [-3.145, 3.632, 0.286], [-1.573, 6.356, 0.286], [-1.573, 0.908, 0.286], [0.0, 3.632, 0.286], [1.573, 6.356, 0.286], [-6.291, 3.632, 2.252], [3.145, 3.632, 2.252], [-3.145, 3.632, 2.252], [-1.573, 6.356, 2.252], [-1.573, 0.908, 2.252], [0.0, 3.632, 2.252], [1.573, 6.356, 2.252], [-4.718, 2.724, 2.919], [-3.145, 5.448, 2.919], [-1.573, 2.724, 2.919], [0.0, 5.448, 2.919], [0.0, 0.0, 2.919], [1.573, 2.724, 2.919], [3.145, 5.448, 2.919], [-4.714, 2.722, 4.818], [-3.142, 5.449, 4.82], [-1.574, 2.725, 4.82], [0.001, 5.445, 4.82], [-0.002, -0.004, 4.818], [1.573, 2.727, 4.818], [3.146, 5.448, 4.811], [-6.289, 3.631, 5.366], [3.148, 3.638, 5.384], [-3.144, 3.635, 5.388], [-1.569, 6.353, 5.388], [-1.578, 0.906, 5.384], [-0.002, 3.629, 5.388], [1.578, 6.351, 5.385], [-6.287, 3.631, 7.321], [1.584, 6.343, 7.352], [-1.586, 0.905, 7.351], [3.152, 3.644, 7.352], [-0.006, 3.625, 7.363], [-3.145, 3.64, 7.364], [-1.563, 6.349, 7.364], [1.585, 2.718, 7.976], [0.001, 0.01, 7.971], [-4.725, 2.715, 7.979], [-3.15, 5.461, 8.015], [0.019, 5.442, 8.013], [-1.582, 2.71, 8.015], [3.148, 5.446, 8.067], [1.56, 2.708, 9.862], [-4.72, 2.737, 9.865], [-7.842, 2.717, 9.853], [0.02, 5.427, 9.925], [-3.14, 5.464, 9.929], [-1.589, 2.715, 9.928], [3.148, 5.444, 9.988], [-1.546, 6.36, 10.377], [-0.002, 3.604, 10.392], [-3.161, 3.646, 10.392], [-6.288, 3.629, 10.421], [3.104, 3.616, 10.53], [-1.536, 0.872, 10.524], [1.587, 6.394, 10.53], [-1.189, 6.746, 12.217], [0.145, 3.09, 12.245], [-3.608, 3.702, 12.254], [-6.274, 3.619, 12.383], [-1.086, 0.653, 12.455], [1.575, 6.855, 12.473], [2.693, 3.363, 12.463], [-1.535, 4.561, 13.017], [0.907, 4.883, 13.734], [-3.095, 6.489, 13.684], [-2.392, 2.237, 13.731], [-0.654, 7.476, 14.248], [-4.603, 3.786, 14.23], [0.539, 2.285, 14.272], [3.166, 5.443, 14.331], [-4.765, 1.548, 15.228], [-0.932, 0.597, 15.194], [2.601, 3.217, 15.16], [-1.543, 4.486, 15.341], [-2.548, 2.326, 16.079], [-6.29, 3.588, 16.206], [0.797, 4.752, 16.096], [-2.944, 6.424, 16.018], [3.152, 5.398, 16.852], [-0.58, 6.64, 16.791], [-0.227, 2.588, 16.776], [-3.918, 4.297, 16.751], [2.318, 3.122, 17.576], [-1.604, 4.492, 17.665], [-0.794, 0.382, 17.608], [-4.699, 1.77, 17.643], [-2.295, 2.112, 18.512], [-6.292, 3.518, 18.603], [0.8, 4.974, 18.595], [-3.314, 6.389, 18.415], [3.099, 5.429, 19.414], [-0.867, 6.722, 19.24], [0.012, 2.629, 19.249], [-3.914, 4.022, 19.253], [2.343, 3.111, 19.933], [-1.542, 4.405, 19.989], [-0.805, 0.373, 20.064], [-4.8, 1.805, 20.034]]}}, {"contact_face": "(111)", "contact_strains_percent": [2.5, 2.5], "area_angstrom2": 60.0, "formula": "Al35Ga44N63Ni29V12", "electron_barrier_eV": 2.36, "hole_barrier_eV": 1.82, "interface_energy_J_per_m2": 2.19, "rough_electron_barrier_at_the_opposite_face_eV": 0.94, "k_mesh": [4, 4, 1], "largest_force_eV_per_angstrom": 0.077, "relaxation_settled": true, "thickest_mixed_layer_angstrom": 0.0, "contact_atoms": 57, "contact_atoms_over_3.6_angstrom_from_the_semiconductors": 35, "structure_from_the_learned_potential": {"lattice_angstrom": [[6.291, 5.448, 0.0], [-7.864, 2.724, 0.0], [-4.737, -2.067, 35.117]], "species": ["Ni", "Ni", "Ni", "Ni", "V", "V", "V", "V", "Ni", "Ni", "Ni", "Ni", "Ga", "Ga", "Ga", "Ga", "Ni", "Ni", "Ni", "Al", "Al", "Al", "Al", "Al", "Al", "Al", "N", "N", "N", "N", "N", "N", "N", "Ga", "Ga", "Ga", "Ga", "Ga", "Ga", "Ga", "N", "N", "N", "N", "N", "N", "N", "Al", "Al", "Al", "Al", "Al", "Al", "Al", "N", "N", "N", "N", "N", "N", "N", "Ga", "Ga", "Ga", "Ga", "Ga", "Ga", "Ga", "N", "N", "N", "N", "N", "N", "N", "Al", "Al", "Al", "Al", "Al", "Al", "Al", "N", "N", "N", "N", "N", "N", "N", "Ga", "Ga", "Ga", "Ga", "Ga", "Ga", "Ga", "N", "N", "N", "N", "N", "N", "N", "Al", "Al", "Al", "Al", "Al", "Al", "Al", "N", "N", "N", "N", "N", "N", "N", "Ga", "Ga", "Ga", "Ga", "Ga", "Ga", "Ga", "N", "N", "N", "N", "N", "N", "N", "Al", "Al", "Al", "Al", "Al", "Al", "Al", "N", "N", "N", "N", "N", "N", "N", "Ni", "Ni", "Ga", "Ni", "Ga", "Ga", "Ga", "Ni", "Ni", "Ni", "V", "V", "V", "V", "Ni", "Ni", "Ni", "Ni", "Ga", "Ga", "Ga", "Ga", "Ni", "Ni", "Ni", "Ni", "V", "V", "V", "V", "Ni", "Ni", "Ni", "Ni", "Ga", "Ga", "Ga", "Ga"], "cartesian_positions_angstrom": [[-2.264, 5.901, -15.349], [-5.498, 3.346, -15.358], [1.57, 4.567, -15.39], [-1.624, 1.891, -15.454], [-0.8, 4.086, -14.444], [-3.907, 1.461, -14.46], [-4.634, 5.464, -14.426], [-1.552, 8.198, -14.167], [0.891, 2.248, -13.452], [4.015, 5.086, -13.276], [-0.052, 6.346, -13.381], [-3.115, 3.65, -12.457], [1.616, 4.569, -12.998], [-2.319, 5.851, -12.928], [-1.596, 1.877, -13.002], [-5.428, 3.235, -12.95], [3.211, 2.955, -12.161], [2.176, 6.765, -12.19], [-0.566, 3.931, -12.175], [0.018, 5.54, -10.556], [3.226, 5.386, -10.57], [1.49, 2.692, -10.558], [-4.67, 2.812, -10.398], [-3.088, 5.36, -10.385], [-1.674, 2.716, -10.413], [-1.581, 8.164, -10.562], [3.137, 3.586, -9.976], [-0.033, 3.658, -9.985], [1.619, 6.37, -9.987], [-1.562, 6.386, -9.922], [-1.546, 0.885, -9.927], [-6.329, 3.619, -9.938], [-3.142, 3.628, -9.707], [-1.562, 6.371, -7.92], [-6.309, 3.629, -7.929], [-1.562, 0.893, -7.927], [1.592, 6.357, -7.94], [3.14, 3.616, -7.934], [-0.01, 3.642, -7.938], [-3.143, 3.629, -7.781], [1.562, 2.725, -7.312], [3.148, 5.436, -7.31], [0.012, 5.453, -7.313], [-7.863, 2.724, -7.275], [-1.548, 2.704, -7.267], [-4.746, 2.712, -7.272], [-3.14, 5.476, -7.268], [-4.73, 2.717, -5.362], [-3.143, 5.461, -5.36], [-1.559, 2.715, -5.36], [0.005, 5.448, -5.382], [0.002, -0.0, -5.369], [1.572, 2.725, -5.382], [3.147, 5.445, -5.382], [-6.294, 3.636, -4.82], [3.141, 3.632, -4.824], [-3.145, 3.63, -4.833], [-1.565, 6.355, -4.82], [-1.575, 0.901, -4.819], [0.005, 3.634, -4.824], [1.575, 6.35, -4.824], [-6.291, 3.632, -2.846], [3.145, 3.632, -2.846], [-3.145, 3.632, -2.846], [-1.573, 6.356, -2.846], [-1.573, 0.908, -2.846], [0.0, 3.632, -2.846], [1.573, 6.356, -2.846], [-4.718, 2.724, -2.178], [-3.145, 5.448, -2.178], [-1.573, 2.724, -2.178], [0.0, 5.448, -2.178], [0.0, 0.0, -2.178], [1.573, 2.724, -2.178], [3.145, 5.448, -2.178], [-4.718, 2.724, -0.286], [-3.145, 5.448, -0.286], [-1.573, 2.724, -0.286], [0.0, 5.448, -0.286], [0.0, 0.0, -0.286], [1.573, 2.724, -0.286], [3.145, 5.448, -0.286], [-6.291, 3.632, 0.286], [3.145, 3.632, 0.286], [-3.145, 3.632, 0.286], [-1.573, 6.356, 0.286], [-1.573, 0.908, 0.286], [0.0, 3.632, 0.286], [1.573, 6.356, 0.286], [-6.291, 3.632, 2.252], [3.145, 3.632, 2.252], [-3.145, 3.632, 2.252], [-1.573, 6.356, 2.252], [-1.573, 0.908, 2.252], [0.0, 3.632, 2.252], [1.573, 6.356, 2.252], [-4.718, 2.724, 2.919], [-3.145, 5.448, 2.919], [-1.573, 2.724, 2.919], [0.0, 5.448, 2.919], [0.0, 0.0, 2.919], [1.573, 2.724, 2.919], [3.145, 5.448, 2.919], [-4.718, 2.726, 4.809], [-3.144, 5.448, 4.81], [-1.574, 2.725, 4.812], [0.001, 5.448, 4.814], [0.001, 0.002, 4.811], [1.577, 2.724, 4.81], [3.147, 5.447, 4.812], [-6.29, 3.633, 5.396], [3.148, 3.629, 5.396], [-3.15, 3.633, 5.394], [-1.577, 6.357, 5.383], [-1.572, 0.908, 5.382], [0.003, 3.627, 5.38], [1.576, 6.361, 5.383], [0.004, 3.627, 7.334], [-1.585, 6.359, 7.341], [-1.573, 0.904, 7.34], [1.583, 6.368, 7.34], [-3.156, 3.628, 7.354], [-6.293, 3.641, 7.359], [3.156, 3.627, 7.361], [0.002, 5.454, 7.952], [-1.575, 2.723, 7.995], [3.147, 5.446, 8.012], [-0.001, 0.002, 8.011], [-3.139, 5.432, 8.049], [-4.733, 2.729, 8.048], [1.577, 2.737, 8.041], [0.002, 5.466, 9.813], [-1.58, 2.698, 9.874], [3.164, 5.454, 9.907], [-0.014, 0.007, 9.907], [1.581, 2.771, 9.934], [-3.103, 5.408, 9.953], [-4.759, 2.713, 9.952], [-0.042, 3.675, 10.416], [1.567, 6.326, 10.444], [-1.538, 6.362, 10.443], [-1.57, 0.91, 10.442], [3.207, 3.629, 10.497], [-6.332, 3.69, 10.508], [-3.157, 3.559, 10.519], [-0.87, 6.561, 12.235], [1.474, 5.712, 12.26], [-0.359, 4.064, 12.324], [-1.58, 0.871, 12.374], [3.562, 3.842, 12.427], [1.144, 1.158, 12.445], [-3.151, 3.034, 12.444], [-2.429, 5.128, 13.496], [-5.315, 2.222, 13.542], [1.532, 3.412, 13.648], [-2.007, 7.582, 13.902], [2.899, 5.951, 14.002], [-0.951, 2.394, 14.093], [-4.68, 4.441, 14.204], [0.129, 5.427, 14.55], [0.943, 1.126, 15.025], [3.865, 3.884, 15.036], [-3.182, 2.698, 15.011], [-1.56, 0.705, 15.918], [-5.423, 2.007, 15.872], [1.496, 3.38, 15.988], [-2.237, 4.826, 15.816], [2.368, 5.557, 16.504], [-1.476, 7.082, 16.413], [-0.821, 2.984, 16.778], [-4.666, 4.323, 16.637], [0.009, 5.262, 17.286], [3.975, 3.858, 17.417], [-3.146, 2.496, 17.378], [0.777, 1.146, 17.417], [-1.631, 0.751, 18.31], [-5.482, 2.158, 18.292], [1.561, 3.419, 18.481], [-2.306, 4.676, 18.255], [2.298, 5.709, 19.063], [-1.582, 7.062, 18.997], [-0.759, 2.94, 19.25], [-4.67, 4.388, 19.157]]}, "structure_relaxed_in_r2scan": {"lattice_angstrom": [[6.291, 5.448, 0.0], [-7.864, 2.724, 0.0], [-4.707, -2.007, 35.053]], "species": ["Ni", "Ni", "Ni", "Ni", "V", "V", "V", "V", "Ni", "Ni", "Ni", "Ni", "Ga", "Ga", "Ga", "Ga", "Ni", "Ni", "Ni", "Al", "Al", "Al", "Al", "Al", "Al", "Al", "N", "N", "N", "N", "N", "N", "N", "Ga", "Ga", "Ga", "Ga", "Ga", "Ga", "Ga", "N", "N", "N", "N", "N", "N", "N", "Al", "Al", "Al", "Al", "Al", "Al", "Al", "N", "N", "N", "N", "N", "N", "N", "Ga", "Ga", "Ga", "Ga", "Ga", "Ga", "Ga", "N", "N", "N", "N", "N", "N", "N", "Al", "Al", "Al", "Al", "Al", "Al", "Al", "N", "N", "N", "N", "N", "N", "N", "Ga", "Ga", "Ga", "Ga", "Ga", "Ga", "Ga", "N", "N", "N", "N", "N", "N", "N", "Al", "Al", "Al", "Al", "Al", "Al", "Al", "N", "N", "N", "N", "N", "N", "N", "Ga", "Ga", "Ga", "Ga", "Ga", "Ga", "Ga", "N", "N", "N", "N", "N", "N", "N", "Al", "Al", "Al", "Al", "Al", "Al", "Al", "N", "N", "N", "N", "N", "N", "N", "Ni", "Ni", "Ga", "Ni", "Ga", "Ga", "Ga", "Ni", "Ni", "Ni", "V", "V", "V", "V", "Ni", "Ni", "Ni", "Ni", "Ga", "Ga", "Ga", "Ga", "Ni", "Ni", "Ni", "Ni", "V", "V", "V", "V", "Ni", "Ni", "Ni", "Ni", "Ga", "Ga", "Ga", "Ga"], "cartesian_positions_angstrom": [[-2.31, 5.854, -15.357], [-5.441, 3.299, -15.373], [1.576, 4.565, -15.345], [-1.629, 1.897, -15.443], [-0.797, 4.106, -14.39], [-3.892, 1.428, -14.393], [-4.682, 5.445, -14.367], [-1.565, 8.193, -14.121], [0.882, 2.244, -13.331], [3.974, 5.106, -13.206], [-0.066, 6.34, -13.273], [-3.131, 3.652, -12.629], [1.594, 4.568, -12.974], [-2.358, 5.887, -12.953], [-1.572, 1.878, -13.008], [-5.459, 3.198, -12.965], [3.191, 2.953, -12.144], [2.177, 6.762, -12.163], [-0.596, 3.951, -12.16], [0.016, 5.559, -10.566], [3.236, 5.383, -10.571], [1.476, 2.686, -10.564], [-4.672, 2.829, -10.415], [-3.08, 5.36, -10.408], [-1.686, 2.715, -10.43], [-1.58, 8.169, -10.616], [3.139, 3.582, -9.952], [-0.041, 3.665, -9.963], [1.624, 6.378, -9.962], [-1.566, 6.395, -9.912], [-1.541, 0.889, -9.916], [-6.331, 3.618, -9.922], [-3.144, 3.633, -9.707], [-1.565, 6.378, -7.942], [-6.313, 3.628, -7.947], [-1.558, 0.895, -7.946], [1.594, 6.361, -7.961], [3.139, 3.616, -7.956], [-0.013, 3.647, -7.962], [-3.144, 3.633, -7.802], [1.56, 2.728, -7.306], [3.15, 5.438, -7.304], [0.011, 5.457, -7.306], [-7.864, 2.726, -7.263], [-1.549, 2.708, -7.261], [-4.745, 2.714, -7.264], [-3.141, 5.477, -7.261], [-4.731, 2.719, -5.368], [-3.144, 5.462, -5.366], [-1.561, 2.717, -5.367], [0.004, 5.449, -5.391], [0.0, 0.001, -5.373], [1.57, 2.727, -5.391], [3.145, 5.446, -5.391], [-6.294, 3.639, -4.812], [3.141, 3.634, -4.817], [-3.145, 3.632, -4.823], [-1.564, 6.356, -4.812], [-1.576, 0.902, -4.812], [0.004, 3.636, -4.817], [1.575, 6.352, -4.817], [-6.291, 3.632, -2.846], [3.145, 3.632, -2.846], [-3.145, 3.632, -2.846], [-1.573, 6.356, -2.846], [-1.573, 0.908, -2.846], [0.0, 3.632, -2.846], [1.573, 6.356, -2.846], [-4.718, 2.724, -2.178], [-3.145, 5.448, -2.178], [-1.573, 2.724, -2.178], [0.0, 5.448, -2.178], [0.0, 0.0, -2.178], [1.573, 2.724, -2.178], [3.145, 5.448, -2.178], [-4.718, 2.724, -0.286], [-3.145, 5.448, -0.286], [-1.573, 2.724, -0.286], [0.0, 5.448, -0.286], [0.0, 0.0, -0.286], [1.573, 2.724, -0.286], [3.145, 5.448, -0.286], [-6.291, 3.632, 0.286], [3.145, 3.632, 0.286], [-3.145, 3.632, 0.286], [-1.573, 6.356, 0.286], [-1.573, 0.908, 0.286], [0.0, 3.632, 0.286], [1.573, 6.356, 0.286], [-6.291, 3.632, 2.252], [3.145, 3.632, 2.252], [-3.145, 3.632, 2.252], [-1.573, 6.356, 2.252], [-1.573, 0.908, 2.252], [0.0, 3.632, 2.252], [1.573, 6.356, 2.252], [-4.718, 2.724, 2.919], [-3.145, 5.448, 2.919], [-1.573, 2.724, 2.919], [0.0, 5.448, 2.919], [0.0, 0.0, 2.919], [1.573, 2.724, 2.919], [3.145, 5.448, 2.919], [-4.72, 2.723, 4.816], [-3.148, 5.443, 4.815], [-1.576, 2.72, 4.817], [-0.0, 5.446, 4.82], [0.0, -0.002, 4.817], [1.574, 2.72, 4.816], [3.146, 5.443, 4.818], [-6.291, 3.631, 5.392], [3.147, 3.624, 5.391], [-3.15, 3.628, 5.39], [-1.579, 6.354, 5.378], [-1.573, 0.904, 5.378], [0.001, 3.624, 5.376], [1.576, 6.358, 5.378], [0.0, 3.618, 7.338], [-1.587, 6.352, 7.342], [-1.574, 0.897, 7.343], [1.58, 6.36, 7.344], [-3.158, 3.621, 7.36], [-6.293, 3.635, 7.364], [3.155, 3.617, 7.363], [-0.002, 5.444, 7.942], [-1.577, 2.714, 7.99], [3.146, 5.436, 7.992], [-0.001, -0.005, 8.002], [-3.137, 5.426, 8.042], [-4.733, 2.721, 8.04], [1.574, 2.731, 8.032], [0.004, 5.449, 9.811], [-1.584, 2.684, 9.883], [3.16, 5.441, 9.895], [-0.023, 0.001, 9.905], [1.578, 2.762, 9.938], [-3.108, 5.398, 9.959], [-4.763, 2.7, 9.956], [-0.045, 3.662, 10.411], [1.566, 6.308, 10.413], [-1.535, 6.355, 10.434], [-1.582, 0.893, 10.432], [3.205, 3.621, 10.485], [-6.338, 3.682, 10.496], [-3.161, 3.549, 10.513], [-0.854, 6.553, 12.213], [1.462, 5.773, 12.268], [-0.341, 4.081, 12.315], [-1.594, 0.88, 12.382], [3.543, 3.862, 12.408], [1.14, 1.144, 12.427], [-3.135, 3.079, 12.441], [-2.436, 5.161, 13.5], [-5.324, 2.262, 13.556], [1.539, 3.404, 13.644], [-1.997, 7.587, 13.852], [2.883, 5.965, 13.967], [-0.952, 2.404, 14.061], [-4.684, 4.457, 14.216], [0.11, 5.484, 14.521], [0.925, 1.163, 14.988], [3.888, 3.911, 14.99], [-3.193, 2.697, 14.982], [-1.565, 0.723, 15.9], [-5.434, 2.015, 15.861], [1.485, 3.404, 15.97], [-2.213, 4.793, 15.795], [2.373, 5.564, 16.51], [-1.511, 7.074, 16.382], [-0.807, 2.976, 16.803], [-4.677, 4.337, 16.668], [0.013, 5.281, 17.266], [3.976, 3.881, 17.354], [-3.14, 2.525, 17.353], [0.792, 1.153, 17.369], [-1.6, 0.819, 18.288], [-5.443, 2.204, 18.26], [1.59, 3.462, 18.459], [-2.326, 4.708, 18.229], [2.336, 5.741, 19.084], [-1.556, 7.095, 18.933], [-0.721, 3.0, 19.262], [-4.671, 4.434, 19.186]]}}], "notes_on_the_results": {"notes": ["the search could add or remove atoms at the chemical potentials given, as if from a reservoir, and the interface energy includes what that gained; had the two crystals been their only source, with pure elements left over or the alloy's proportions shifted, the same cells would give 2.31 J/m², or less if those elements reacted in turn"]}, "run_times": ["structure search with the learned potential PET-MAD, 2 runs (183 to 184 atoms): 1,043 to 1,083 s each on 16 vCPUs (AMD EPYC).", "r²SCAN relaxation in our DFT code, 2 runs (183 to 184 atoms): 216 to 322 s each on 16 vCPUs (Intel Xeon).", "r²SCAN single point in our DFT code (184 atoms): 4,114 s on 16 vCPUs (Intel Xeon).", "r²SCAN single point in our DFT code (183 atoms): 507 s on 16 vCPUs (Intel Xeon)."]}